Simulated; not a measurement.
{"formula": "Mg2In2Sn3", "space_group": "Cmmm", "property": "relaxed structure and formation energy", "method": {"name": "r²SCAN", "program": "dft", "known_error": "On alloys and other crystals with few anions or none in our tests, it missed measured formation enthalpies by 0.05 eV per atom and volumes by 1.5% on average. Its competing phases and elements may have used any of our builds. Put on one zero, their energies agreed within 0.13 meV per atom in nine of ten, but about one magnetic run in fifty ended in another state."}, "notes": ["A learned potential took the relaxation's first steps, and DFT finished it. No distortion of lower symmetry was looked for, except any that an order of spins or orbitals brings, so the crystal may be unstable against one.", "The values with spin–orbit coupling rest on a further run, with no atom moved. All the others leave it out.", "The hull is built from a list of measured and predicted phases of these elements, in the same method. Most of those were relaxed by a learned potential and then loosely by DFT, which in a few left the potential's cell as it was.", "The states at the Fermi level are averaged over about 0.1 eV.", "A label such as Sn1 counts that element's sites, in the structure's order.", "The formation energy is relative to hcp Mg, tetragonal In and grey Sn.", "Our list of phases has no other structure of this formula, so none was compared.", "r²SCAN puts grey tin, the reference for Sn, about 0.1 eV per atom too far below white tin, the metal (against the real difference in Mehl et al., arXiv:2010.07168). So a metal's formation energy can be about 0.1 eV too high for each Sn atom, as our fit to measured intermetallics also finds, with a wide scatter. That changes its energy above the hull only where elemental Sn is a competing phase."], "structure": {"cell": {"a": 4.446, "b": 24.134, "c": 3.271}, "sites": [["Mg", "4i", 0, 0.1446, 0], ["In", "4j", 0, 0.2916, 0.5], ["Sn", "2a", 0, 0, 0], ["Sn", "4j", 0, 0.4236, 0.5]], "relaxed_in": "r²SCAN", "before_relaxation": {"source": "a calculated one from the Alexandria database", "space_group": "Cmmm", "cell": {"a": 4.255, "b": 25.824, "c": 3.283}, "sites": [["Mg", "4i", 0, 0.1425, 0], ["In", "4j", 0, 0.2932, 0.5], ["Sn", "2a", 0, 0, 0], ["Sn", "4j", 0, 0.4241, 0.5]]}}, "values": {"formation_energy_eV_per_atom": 0.032, "energy_above_hull_meV_per_atom": 144, "cohesive_energy_eV_per_atom": 2.54, "band_gap_eV": 0.0, "states_at_fermi_level_per_eV_per_atom": 0.43, "unenhanced_sommerfeld_coefficient_mJ_per_K2_per_mol_of_atoms": 1.0, "density_g_per_cm3": 6.0, "volume_Å3_per_atom": 25.07, "magnetic_order": "none", "formation_energy_with_spin_orbit_eV_per_atom": 0.033, "band_gap_with_spin_orbit_eV": 0.0, "states_at_fermi_level_with_spin_orbit_per_eV_per_atom": 0.42, "dimensions_of_bonding": 3, "is_polar": false, "nearest_neighbours_Å": {"In–In": 2.99, "Mg–In": 3.16, "In–Sn": 3.19, "Sn–Sn": 3.27}, "neighbours": {"Mg": "4 In at 3.16 Å, 5 Sn (4 at 3.21 and 1 at 3.49 Å) and 2 Mg at 3.27 Å", "In": "4 In (2 at 2.99 and 2 at 3.27 Å), 4 Mg at 3.16 Å and 1 Sn at 3.19 Å", "Sn1": "10 Sn (2 at 3.27 and 8 at 3.32 Å) and 2 Mg at 3.49 Å", "Sn2": "1 In at 3.19 Å, 4 Mg at 3.21 Å and 6 Sn (2 at 3.27 and 4 at 3.32 Å)"}, "lowest_mixture_of_other_formulas": [{"formula": "Mg2Sn", "space_group": "Fm-3m", "share_of_atoms": 0.429, "formation_energy_eV_per_atom": -0.26, "structure_is_from": "the Materials Project"}, {"formula": "In", "share_of_atoms": 0.286}, {"formula": "Sn", "share_of_atoms": 0.286}], "energy_above_that_mixture_meV_per_atom": 144}, "notes_on_the_results": {"notes": ["No moments survive from a start with parallel spins."]}, "run_times": {"relaxation_and_ground_state": ["The learned potential PET-MAD, first guess at the structure, which DFT may not use (7 atoms): 14 s on 4 vCPUs (AMD EPYC).", "r²SCAN single point, 3 runs (7 atoms): from 8 s (192 k-points, light settings) to 15 s (192 k-points, spin-polarised, light settings) on 4 vCPUs (AMD EPYC), summing to 38 s.", "r²SCAN relaxation, 2 runs (7 atoms): 14 s (216 k-points, 14 steps) and 23 s (480 k-points, 10 steps) on 16 vCPUs (AMD EPYC).", "r²SCAN single point with band energies (7 atoms, 240 k-points, bands at 231 k-points): 8 s on 16 vCPUs (AMD EPYC).", "r²SCAN single point with density of states (7 atoms, 140 k-points, 1,120-point k-mesh for the density of states): 15 s on 16 vCPUs (AMD EPYC).", "r²SCAN+SOC single point with density of states (7 atoms, 140 k-points, 1,120-point k-mesh for the density of states): 26 s on 16 vCPUs (AMD EPYC).", "Together these used 26 vCPU-minutes."]}}